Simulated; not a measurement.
{"formula": "Cd4TeSe3", "space_group": "P-43m", "property": "point defect", "of": {"defect": "Te on Se's site"}, "method": {"name": "r²SCAN+rVV10 supercell at one k-point, searched from several starting structures in PBEsol, corrected for its size, and set against HSE06's band edges, with the energies of the states that are stable or nearly so from a larger supercell of 96 atoms", "program": "VASP 6.6.1, with our DFT code for the band edges and the permittivity, and pydefect 0.10.1 for the correction", "known_error": "This sort of defect wasn't checked systematically, but donors' levels deeper than 0.1 eV were 0.4 eV from measured ones on average, and anion vacancies' 0.6 eV; formation energies were 0.5 eV off for Schottky and Frenkel pairs, nearly all in halides, and a like calculation of neutral oxygen vacancies was 0.8 eV off; those tests had no larger supercell."}, "notes": ["Charges from +2 to −2 were calculated, in a supercell of 48 atoms whose images lie 10.7 Å apart. There, at one mean-value k-point, away from Γ, VASP relaxed 14 defect structures with PBEsol, and then, with r²SCAN+rVV10, the best at each charge that the defect held. A relaxation stops, often at its first step in the second functional, once it is predicted to gain under 4 meV more in the first or 8 meV in the second, and that gain is counted. One that runs out of steps may have up to 50 meV left. The size correction (after Kumagai and Oba) uses a static permittivity of 10.2.", "The remaining notes are on the crystal's structure and ground state.", "Without spin–orbit coupling, a narrow gap in r²SCAN+rVV10 of a compound of Sb, Te, Hg or Tl can be too wide as well as too narrow.", "With spin–orbit coupling a gap in r²SCAN+rVV10 is usually too narrow, so it needn't be nearer the real one than the gap without."], "caution": "Some of these results are doubtful; see the notes after them.", "structure": {"cell": {"a": 6.206}, "sites": [["Cd", "4e", 0.2589, 0.2589, 0.2589], ["Te", "1a", 0, 0, 0], ["Se", "3c", 0, 0.5, 0.5]], "relaxed_in": "r²SCAN+rVV10", "starting_structure": "an ordered model of a disordered alloy, made by putting other elements into a structure from the Materials Project or the Crystallography Open Database and relaxing it with the learned potential PET-OMat"}, "values": {"host_band_gap_eV": 1.4, "stable_charges": [0], "transition_levels": [], "formation_energy_with_fermi_level_at_valence_band_top_eV": {"+2": 0.64, "+1": 0.43, "0": 0.03}, "formation_energy_with_fermi_level_in_mid_gap_eV": 0.03, "growth_for_these_energies": {"favours_the_defect": "most", "chemical_potentials_from_elements_at_0_K_eV": {"Te": -1.03, "Se": -1.45}, "in_equilibrium_with": ["the phases into which the crystal would decompose, in its place", "solid CdTe from the Materials Project"]}}, "ground_state": {"method": "r²SCAN+rVV10", "program": "our DFT code", "energy_above_hull_meV_per_atom": 11, "magnetic_order": "none"}, "notes_on_the_results": {"notes": ["Aligned by the mean electrostatic potential, HSE06's valence-band top lies 0.25 eV below r²SCAN+rVV10's, and its conduction-band bottom 0.23 eV above r²SCAN+rVV10's, whose gap is 0.92 eV with the supercell's settings. These values leave out spin–orbit coupling, which narrows the ground state's gap by 0.16 eV. Unless it is said below, a deep level stays put while those edges move, so its depth changes by that edge's shift.", "With r²SCAN+rVV10, VASP also relaxed the states that are stable or nearly so in a larger supercell, of 96 atoms whose images lie 15.2 Å apart, and corrected them likewise. That changed their energies by 0.00 eV at 0. The results include those changes, while the structures and any other state's energy are the first cell's. Counting from the valence-band top, the first cell alone gave no level in the gap.", "The defect is neutral at every Fermi level, with no level in the gap. No positive state was found to be stable in the gap (though the crossing (+1/0) lies only 0.41 eV inside the valence band).", "At a charge of 0, it has 4 Cd at 2.79 Å, where Se had 4 Cd at 2.66 Å.", "At a charge of +2 it or the atoms near it can rearrange, but the best such structure that was found misses being stable by 0.61 eV where it comes nearest: it has 1 Te at 2.86 Å and 3 Cd at 2.91 to 3.02 Å, where Se had 4 Cd at 2.66 Å, and lies 0.7 Å off the site, and 2 Cd atoms have moved 0.6 to 0.8 Å away from the defect's site.", "These energies put the crystal 11 meV per atom above its competing phases of other formulas, which is within the functional's error, so it is taken as level with them, which narrows the chemical potentials' range or fixes them.", "At a charge of +1, where it isn't stable, the last carriers may be the band's own, which only so small a cell holds near the defect. An electron that might trap itself beside it wasn't sought. Only the nearest neighbours are listed, so longer bonds may be left out.", "Another form of this crystal is 3 meV per atom lower, so this one may be unstable to a distortion that this supercell can't hold."]}, "run_times": {"this_property": ["Our DFT code, r²SCAN single point, 2 runs (8 atoms): 8 s (54 k-points) and 12 s (256 k-points) on 4 vCPUs (AMD EPYC).", "Our DFT code, r²SCAN single point with band energies, 3 runs (8 atoms, 5×5×5 k-mesh): from 9 s (bands at 2 k-points) to 17 s (bands at 36 k-points) on 4 vCPUs (AMD EPYC), summing to 36 s.", "Our DFT code, HSE06 single point with band energies (8 atoms, 54 k-points, bands at 1 k-point): 26 s on 16 vCPUs (AMD EPYC).", "Our DFT code, r²SCAN DFPT Γ-point phonons, permittivity and Born charges with their ground state (8 atoms, 5×5×5 k-mesh, 7×7×7 k-mesh for the density and further k-points of its own for the field's response): 76 s on 16 vCPUs (AMD EPYC).", "pydefect, finite-size charge corrections, 18 runs: 1 to 3 s each on 4 vCPUs (AMD EPYC), summing to 37 s.", "Its runs, timed or not, include those on the perfect crystal, and any on an element, but not those behind its hull of competing phases."]}}